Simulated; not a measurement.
{"series": "The residual resistivity of RuAl (CsCl type) with Ar on sites of Ru", "what_changes": "their number", "about": "These values are gathered from the members' own records, and the series may have further members that aren't given here. A pair of members is compared in the methods that have both. The methods disagree on it if two put it in opposite orders, each by more than any stated margin, and it's otherwise too close to tell if one is within that margin. Signs are counted likewise. A percentage is null where the mean size is within the margin. Agreement between methods doesn't show that they're right.", "quantities": [{"quantity": "the residual resistivity, in µΩ·cm", "methods_and_checks": ["The Kubo–Greenwood formula on plane-wave DFT in VASP, with our own extrapolation from an added scattering rate η to none, in three random supercells of about 200 sites, with their atoms at rest after relaxations by a learned potential and then PBEsol. The cells' scatter leaves a value unsure by several per cent or more, in all the methods alike, so close members' order is unsure. We didn't calculate whether a crystal would hold so much disorder. We compared about 680 of our results with about 3 defects for each 100 sites, in PBEsol, with the dilute limit by another method and program, which they needn't match exactly. In hosts with ample carriers, about 530 defects with no spin gave a median of 0.99 times that limit, with four fifths between 0.78 and 1.22 times, and all between 0.3 and 2.5. Another 70 weak scatterers, whose limit is under 5 µΩ·cm, gave 0.8 to 2.3 times, and 34 that were run with spin 0.2 to 1.9. In semimetals and other hosts with few carriers, 46 gave 0.1 to 3.3 times. That leaves out the cases that we call unresolved and ten whose guests lay in another place, and no larger amount was compared. The functionals share these errors, so their spread is no bound on them. This method narrowly passed its lab check on crystals. r²SCAN (or PBEsol, for three with moments) was off by a factor of 1.32 on average, where our limit for passing is 1.35, against the measured residual resistivities of 21 crystals with 2 to 26% of vacancies or solutes. It gave 0.6 to 1.3 times the measured value, but 3.5 times for one nitride whose perfect crystal is unstable. It put in the right order all ten pairs that differ only in amount, and whose measured values differ by over 20%. None had interstitials or exchanged atoms, and none was of NiAl, TiN, Ru, Mo, Rh or Ir."], "members": [{"member": "2.8 for each 100 of all its sites, which is 6% of its Ru sites", "r²SCAN": 45.6, "PBEsol": 44.0, "LDA": 43.8}, {"member": "6.1 for each 100 of all its sites, which is 12% of its Ru sites", "note": "In the relaxation up to 9 of a cell's atoms on sites moved by over 0.6 Å, so many of its defects may have changed their form, and the name says only how they began.", "r²SCAN": 146.0, "PBEsol": 130.0, "LDA": 129.0}], "agreement": {"margin": 2.0, "all methods": {"on_each_member's_sign": {"agree": 2, "disagree": 0}, "on_each_pair's_order": {"agree": 1, "disagree": 0}}, "PBEsol against r²SCAN": {"on_each_member's_sign": {"agree": 2, "disagree": 0}, "on_each_pair's_order": {"agree": 1, "disagree": 0}, "mean_difference": -8.8, "mean_absolute_difference_as_percent_of_the_mean_size": 9.2, "mean_absolute_difference_in_changes_between_members_as_percent_of_their_mean_size": 14.3}, "LDA against r²SCAN": {"on_each_member's_sign": {"agree": 2, "disagree": 0}, "on_each_pair's_order": {"agree": 1, "disagree": 0}, "mean_difference": -9.4, "mean_absolute_difference_as_percent_of_the_mean_size": 9.8, "mean_absolute_difference_in_changes_between_members_as_percent_of_their_mean_size": 15.1}}}]}